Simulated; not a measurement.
{"formula": "Y2PdZn3", "space_group": "Pmm2", "property": "orbital make-up of the electronic states", "method": {"name": "r²SCAN, with Löwdin's projections of the states", "program": "our DFT code", "known_error": "In our tests on 61 crystals, our DFT code and VASP agreed within 0.05 eV on a centre and 1 point on a share nine times in ten, but another choice of orbitals often changes a share by 10 to 60% of itself, and typically moves a centre by 0.1 eV, or by 0.3 for an early metal's d and 0.7 for a metal's p."}, "notes": ["Our DFT code projects the states on free atoms' orbitals, made orthogonal by Löwdin's method, and our own script averages over energy, so counts and shares are approximate.", "A shell's centre is the mean energy of the middle 80% of its filled states, over all its element's atoms, and its marks are the means around their 10% and 90% points. Its count includes its share of the bonds, so a formally empty shell has one too.", "In our tests against measurement (in arXiv:1505.05245 and arXiv:2007.11150), r²SCAN put the d states of Zn and Cd 1.6 to 3.2 eV too high.", "Energies are from the Fermi level, and states are counted down to −12 eV, or −17 for Y 4d and Zn 3d. A shell may have gaps between its marks, so its centre is a mean and needn't be a level. Weight in a distant band can pull a mark far out, and the centre too.", "Densities of states are of both spins, and are converged to about 5%, except beside narrow peaks and in dips. Those at the Fermi level are averaged over about 0.1 eV, so beside a steep edge they take in its tail.", "The d shell of Y is wide enough to take in part of the neighbours' states, so its weight in the filled states and at the Fermi level can be too high."], "caution": "Some of these results are doubtful; see the notes after them.", "values": {"filled_shells": {"Y 4d": {"electrons_per_atom": 2.4, "centre_eV": -2.07, "lower_mark_eV": -5.4, "upper_mark_eV": -0.2}, "Pd 4d": {"electrons_per_atom": 9.4, "centre_eV": -3.29, "lower_mark_eV": -4.2, "upper_mark_eV": -2.4}, "Zn 3d": {"electrons_per_atom": 9.9, "centre_eV": -7.3, "lower_mark_eV": -7.7, "upper_mark_eV": -6.9}}, "states_at_the_fermi_level_per_eV_per_atom": 0.59, "mean_states_per_eV_per_atom_in_ranges_from_the_fermi_level": {"−1.5 to 0 eV": 0.52, "−0.3 to 0 eV": 0.62, "0 to 0.3 eV": 0.63, "0 to 1.5 eV": 0.58}, "shares_at_the_fermi_level_percent": {"Y 4d": 55, "Pd 4d": 4, "Zn 3d": 1, "the rest": 40}, "states_at_the_fermi_level_per_eV_per_atom_of_its_element": {"Y 4d": 0.98, "Pd 4d": 0.13, "Zn 3d": 0.01}}, "structure": {"cell": {"a": 3.586, "b": 4.391, "c": 7.624}, "sites": [["Y", "1a", 0, 0, 0], ["Y", "1b", 0, 0.5, 0.4745], ["Pd", "1c", 0.5, 0, 0.3232], ["Zn", "1c", 0.5, 0, 0.6622], ["Zn", "1d", 0.5, 0.5, 0.1456], ["Zn", "1d", 0.5, 0.5, 0.8167]], "relaxed_in": "r²SCAN", "starting_structure": "a calculated one from the Alexandria database"}, "ground_state": {"method": "r²SCAN", "program": "our DFT code", "energy_above_hull_meV_per_atom": 34, "magnetic_order": "none"}, "notes_on_the_results": {"notes": ["Within 1.5 eV of the Fermi level the density of states, per eV and atom and averaged over about 0.1 eV, is highest (0.68) at +0.40 eV. Within 1.5 eV of the Fermi level it is lowest (0.29) at −1.35 eV.", "The rest of the states lies in shells that aren't named, such as most elements' outer s, or in no orbital, as between the atoms. At the Fermi level it is so large that the named shells are a poor description. Most metals' empty p shells aren't projected on, so their neighbours' counts and shares take in part of that weight."]}, "run_times": {"this_property": ["Our DFT code, r²SCAN single point with density of states (6 atoms, 400 k-points, 2,430-point k-mesh for the density of states): 24 s on 16 vCPUs (AMD EPYC)."]}}